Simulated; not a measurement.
{"formula": "Nb2RuGa3", "space_group": "P6_3/mmc", "property": "Bader charges", "method": {"name": "r²SCAN, with Bader's analysis of the density", "program": "our DFT code", "known_error": "In our tests on over 100 crystals, our DFT code's and VASP's mean charges of an element differed by 0.01 e in the median, and by about 0.3 e at most, in perchlorates, where our DFT code's match a calculation with all the electrons."}, "notes": ["A Bader charge is not an oxidation state: in a salt it's usually smaller, and in an alloy it also counts how the atoms share the space.", "Our own script averages the atoms' charges, and gives any maximum of the density on a bond between two like atoms of a non-metal or metalloid to those atoms.", "Electrons between the atoms, as in an electride, count as an atom's unless the density has a maximum there."], "structure": {"cell": {"a": 5.125, "c": 8.044}, "sites": [["Nb", "4f", "1/3", "2/3", 0.0701], ["Ru", "2a", 0, 0, 0], ["Ga", "6h", 0.8295, 0.659, 0.25]], "relaxed_in": "r²SCAN", "starting_structure": "a calculated one from the Alexandria database"}, "values": {"mean_charges_e": {"Nb": 0.83, "Ru": -1.17, "Ga": -0.16}, "mean_basin_volumes_Å3": {"Nb": 15.8, "Ru": 18.5, "Ga": 13.8}}, "ground_state": {"method": "r²SCAN", "program": "our DFT code", "energy_above_hull_meV_per_atom": 43, "magnetic_order": "none"}, "run_times": {"this_property": ["Our DFT code, r²SCAN single point with Bader charges (12 atoms, 600 k-points): 64 s on 4 vCPUs (Intel Xeon)."]}}